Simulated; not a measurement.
{"formula": "BaSO4", "space_group": "Pnma", "property": "effective masses", "method": {"name": "r²SCAN without spin–orbit coupling or phonons, as the bare bands' conductivity masses, averaged over each edge's carriers at 300 K", "program": "The DFT code and BoltzTraP2 26.3.1", "known_error": "We have no test on bands as narrow as its holes', whose masses depend strongly on the functional, and whose real carriers often hop as small polarons, while in our tests the electrons' masses of 12 semiconductors were 8% off HSE06's."}, "notes": ["A carrier's mass is the harmonic mean over directions.", "The distance to the next band is the least at one k-point, among the states within 0.1 eV of the edge.", "Coordinates of k are in the reciprocal axes of the conventional cell.", "The remaining notes are on the crystal's structure and ground state.", "The gap in r²SCAN is typically 20 to 30% too narrow, by our tests."], "caution": "The crystal's structure or ground state is in some doubt; see the notes after the results.", "values": {"electron_mass_mₑ": 0.51, "electron_masses_by_direction_mₑ": {"along b": 0.47, "along c": 0.53, "along a": 0.53}, "electron_density_of_states_mass_mₑ": 0.5, "effective_density_of_conduction_states_at_300_K_per_cm3": 8.8e+18, "conduction_bottom_at": "Γ", "distance_to_the_next_conduction_band_eV": 0.27, "hole_mass_mₑ": 9.4, "hole_masses_by_direction_mₑ": {"along b": 6.5, "along c": 8.4, "along a": 21}, "hole_density_of_states_mass_mₑ": 12, "effective_density_of_valence_states_at_300_K_per_cm3": 1.1e+21, "valence_top_at": "near k = (0, 0, 0.33)", "distance_to_the_next_valence_band_eV": 0.0}, "structure": {"cell": {"a": 8.905, "b": 5.454, "c": 7.177}, "sites": [["Ba", "4c", 0.1845, 0.25, 0.1577], ["S", "4c", 0.0635, 0.25, 0.6906], ["O", "4c", 0.1851, 0.25, 0.5502], ["O", "4c", 0.4135, 0.25, 0.8942], ["O", "8d", 0.0807, 0.0291, 0.8115]], "relaxed_in": "r²SCAN", "starting_structure": "a calculated one from the Materials Project"}, "ground_state": {"method": "r²SCAN", "program": "dft", "energy_above_hull_meV_per_atom": 0, "magnetic_order": "none"}, "notes_on_the_results": {"notes": ["The remaining notes are on the crystal's structure and ground state.", "The crystal's relaxation began in space group P2_12_12_1 with 24 atoms in the primitive cell, and ended within 0.03 Å of the higher symmetry of space group Pnma.", "Learned potentials relaxed some other structures of this formula and put them higher, and DFT didn't calculate them, so one may still be lower."]}, "run_times": {"this_property": ["r²SCAN single point with band energies, 5 runs (24 atoms, 36 k-points): from 13 s (bands at 39 k-points) to 46 s (bands at 320 k-points) on 16 vCPUs (AMD EPYC), summing to 2.6 min.", "r²SCAN single point with band energies (24 atoms, 36 k-points, bands at 9 k-points): 28 s on 4 vCPUs (AMD EPYC).", "BoltzTraP2, band interpolation and Boltzmann transport (24 atoms, 13 bands, 338 irreducible k-points): 18 s on 4 vCPUs (AMD EPYC).", "Together these used 45 vCPU-minutes."]}}